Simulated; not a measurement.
{"formula": "Mg2Ag7ZnSb2", "space_group": "Cmmm", "property": "electric field gradients and quadrupole couplings", "method": {"name": "r²SCAN", "program": "dft", "known_error": "In our tests on 74 crystals, 83 quadrupole couplings of various elements lay typically 10% from the measured ones, and within 25% four times in five, though small ones can be far off."}, "notes": ["The gradients are for atoms at rest. Vzz is the tensor's principal value of largest size. A coupling is the size of eQVzz/h, for the isotope's tabulated quadrupole moment Q (Stone, IAEA, INDC(NDS)-0833, 2021). A site's number counts its element's sites in the structure's order.", "Spin–orbit coupling is left out, which can move the gradients at and beside Sb. In our tests it moved some heavy elements' by next to nothing, and Bi's in Bi₂Se₃ by over half."], "caution": "Some of these results are doubtful; see the notes after them.", "structure": {"cell": {"a": 5.872, "b": 6.016, "c": 13.094}, "sites": [["Mg", "4k", 0, 0, 0.3103], ["Ag", "2a", 0, 0, 0], ["Ag", "4h", 0.2421, 0, 0.5], ["Ag", "8m", 0.25, 0.25, 0.1468], ["Zn", "2b", 0.5, 0, 0], ["Sb", "4l", 0, 0.5, 0.3116]], "relaxed_in": "r²SCAN", "starting_structure": "a calculated one from the Alexandria database"}, "values": {"sites": {"Mg": {"Vzz_1e21_V_per_m2": 0.36, "asymmetry": 0.14, "isotope": "25Mg", "quadrupole_coupling_size_MHz": 1.73, "highest_NQR_line_MHz": 0.517}, "Ag1": {"Vzz_1e21_V_per_m2": -5.25, "asymmetry": 0.14}, "Ag2": {"Vzz_1e21_V_per_m2": 5.25, "asymmetry": 0.19}, "Ag3": {"Vzz_1e21_V_per_m2": -1.95, "asymmetry": 0.32}, "Zn": {"Vzz_1e21_V_per_m2": -0.76, "asymmetry": 0.38, "isotope": "67Zn", "quadrupole_coupling_size_MHz": 2.25, "highest_NQR_line_MHz": 0.656}, "Sb": {"Vzz_1e21_V_per_m2": 20.1, "asymmetry": 0.35, "Vzz_axis": "along c", "isotope": "121Sb", "quadrupole_coupling_size_MHz": 264, "highest_NQR_line_MHz": 77.3}}}, "ground_state": {"method": "r²SCAN", "program": "dft", "energy_above_hull_meV_per_atom": 103, "magnetic_order": "none"}, "notes_on_the_results": {"notes": ["By Löwdin's projections, Sb's p orbital along the axis of Vzz holds 1.35 electrons, and the two across it 1.53 each on average. These counts move charge from anions to cations, so they compare only between sites with like neighbours, and to about 0.03 electron. In our tests an imbalance of under 0.2 electron followed the gradient poorly.", "At Mg, Ag1, Ag2, Ag3 and Zn, a coarser mesh of k-points may change the gradient by up to a quarter, or by 0.04 × 10²¹ V/m² where it is small."]}, "run_times": {"this_property": ["r²SCAN single point with electric field gradients, 2 runs (12 atoms): 18 s (432 k-points) and 21 s (864 k-points) on 16 vCPUs (AMD EPYC).", "r²SCAN single point (12 atoms, 432 k-points): 15 s on 16 vCPUs (AMD EPYC).", "Together these used 14 vCPU-minutes."]}}